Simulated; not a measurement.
{"formula": "AgIn5Se4S4", "space_group": "P-42m", "property": "electric field gradients and quadrupole couplings", "method": {"name": "r²SCAN+rVV10", "program": "dft", "known_error": "In our tests on 74 crystals, 83 quadrupole couplings of various elements lay typically 10% from the measured ones, and within 25% four times in five, though small ones can be far off."}, "notes": ["The gradients are for atoms at rest. Vzz is the tensor's principal value of largest size. A coupling is the size of eQVzz/h, for the isotope's tabulated quadrupole moment Q (Stone, IAEA, INDC(NDS)-0833, 2021). A site's number counts its element's sites in the structure's order.", "Spin–orbit coupling is left out, which can move the gradients at and beside In. In our tests it moved some heavy elements' by next to nothing, and Bi's in Bi₂Se₃ by over half.", "The remaining notes are on the crystal's structure and ground state.", "r²SCAN+rVV10 puts Cu's and Ag's filled d levels too high, so such a compound's gap is typically 0.6 to 1.1 eV too narrow, and can close."], "values": {"sites": {"Ag": {"Vzz_1e21_V_per_m2": -1.51, "asymmetry": 0.0}, "In1": {"Vzz_1e21_V_per_m2": 2.93, "asymmetry": 0.0, "Vzz_axis": "along c", "isotope": "115In", "quadrupole_coupling_size_MHz": 54.8, "highest_NQR_line_MHz": 9.13}, "In2": {"Vzz_1e21_V_per_m2": -7.77, "asymmetry": 0.63, "Vzz_axis": "at right angles to c", "isotope": "115In", "quadrupole_coupling_size_MHz": 145, "highest_NQR_line_MHz": 23.4}, "Se": {"Vzz_1e21_V_per_m2": -24.6, "asymmetry": 0.29}, "S": {"Vzz_1e21_V_per_m2": -8.13, "asymmetry": 0.14, "isotope": "33S", "quadrupole_coupling_size_MHz": 13.6, "highest_NQR_line_MHz": 6.85}}}, "structure": {"cell": {"a": 5.71, "c": 11.484}, "sites": [["Ag", "1a", 0, 0, 0], ["In", "1b", 0.5, 0.5, 0.5], ["In", "4m", 0, 0.5, 0.2566], ["Se", "4n", 0.2755, 0.2755, 0.1227], ["S", "4n", 0.2338, 0.2338, 0.6081]], "relaxed_in": "r²SCAN+rVV10", "starting_structure": "a calculated one, made by putting other elements into a structure from the Materials Project or the Crystallography Open Database and relaxing it with the learned potential PET-OMat"}, "ground_state": {"method": "r²SCAN+rVV10", "program": "dft", "energy_above_hull_meV_per_atom": 37, "magnetic_order": "none"}, "notes_on_the_results": {"notes": ["By Löwdin's projections, In1's p orbital along the axis of Vzz holds 0.49 electrons, and the two across it 0.51 each on average; In2's p orbital along the axis of Vzz holds 0.55 electrons, and the two across it 0.50 each on average. These counts move charge from anions to cations, so they compare only between sites with like neighbours, and to about 0.03 electron. In our tests an imbalance of under 0.2 electron followed the gradient poorly."]}, "run_times": {"this_property": ["r²SCAN+rVV10 single point with electric field gradients (14 atoms, 100 k-points): 24 s on 4 vCPUs (AMD EPYC).", "r²SCAN+rVV10 single point (14 atoms, 100 k-points): 32 s on 4 vCPUs (AMD EPYC).", "Together these used 3.7 vCPU-minutes."]}}